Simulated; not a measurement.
{"formula": "SrRhCuSb2", "space_group": "P4/nmm", "property": "Mössbauer parameters", "of": {"nucleus": "121Sb"}, "method": {"name": "r²SCAN", "program": "dft", "known_error": "In our tests its isomer shifts missed 16 measured ones by 0.5 mm/s on average, and its quadrupole couplings missed 83 measured ones of various elements, three of them Sb's, by 10% in the median."}, "notes": ["The parameters are for atoms at rest. Velocities are for the γ ray of 37.13 keV. The coupling is eQVzz, for the ground level's tabulated quadrupole moment Q of −543 mb (Stone, IAEA, INDC(NDS)-0833, 2021). A site's number counts its element's sites in the structure's order.", "The isomer shift is against InSb, from the density at the nucleus by a straight line that is fitted to the measured shifts of 16 sites. In our tests that line put InSb itself at +0.47 mm/s, and not at zero. How well it ranks similar crystals hasn't been tested.", "Spin–orbit coupling is left out, which can move the gradients at and beside Sb. In our tests it moved some heavy elements' by next to nothing, and Bi's in Bi₂Se₃ by over half."], "values": {"sites": {"Sb1": {"isomer_shift_mm_per_s": -1.11, "quadrupole_coupling_mm_per_s": 10.4, "Vzz_1e21_V_per_m2": -23.7, "asymmetry": 0, "Vzz_axis": "along c"}, "Sb2": {"isomer_shift_mm_per_s": 2.03, "quadrupole_coupling_mm_per_s": null}}, "mean_isomer_shift_mm_per_s": 0.46}, "structure": {"origin_choice": 2, "cell": {"a": 4.633, "c": 10.402}, "sites": [["Sr", "2c", 0.25, 0.25, 0.2433], ["Rh", "2a", 0.75, 0.25, 0], ["Cu", "2c", 0.25, 0.25, 0.6283], ["Sb", "2b", 0.75, 0.25, 0.5], ["Sb", "2c", 0.25, 0.25, 0.8767]], "relaxed_in": "r²SCAN", "starting_structure": "a calculated one from the Open Quantum Materials Database"}, "ground_state": {"method": "r²SCAN", "program": "dft", "energy_above_hull_meV_per_atom": 106, "magnetic_order": "none"}, "notes_on_the_results": {"notes": ["At Sb2 the calculation gives a quadrupole coupling eQVzz of +0.01 mm/s, from Vzz = −0.027 along c (towards a neighbouring Cu) and η = 0 (a coarser mesh of k-points changes it by 0.02 mm/s), with Vzz in 10²¹ V/m². The mesh changes the quadrupole coupling by more than its size, so it isn't given as a value.", "By Löwdin's projections, Sb1's valence shell holds 1.68 s and 3.64 p electrons, of which the p orbital along the axis of Vzz holds 1.39 electrons, and the two across it 1.13 each on average; Sb2's valence shell holds 1.48 s and 3.53 p electrons, of which the p orbital along the axis of Vzz holds 1.20 electrons, and the two across it 1.17 each on average. These counts move charge from anions to cations, so they compare only between sites with like neighbours, and to about 0.03 electron. In our tests such counts followed large changes of a gradient, but not always those of about 10%. In a few test crystals an s electron was worth about −19 mm/s of shift, and a p electron +1."]}, "run_times": {"this_property": ["r²SCAN single point with electric field gradients (10 atoms, 1,800 k-points): 25 s on 16 vCPUs (Intel Xeon).", "r²SCAN single point with electric field gradients (10 atoms, 800 k-points): 50 s on 4 vCPUs (Intel Xeon).", "r²SCAN single point (10 atoms, 384 k-points): 71 s on 4 vCPUs (Intel Xeon).", "Together these used 15 vCPU-minutes."]}}